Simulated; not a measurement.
{"formula": "Si2BAs", "space_group": "I-42d", "property": "second-order optical susceptibility", "method": {"name": "r²SCAN perturbation theory to third order, for the electrons at low frequency with the ions held", "program": "The DFT code, with our own scripts for the figures over directions", "known_error": "The error of these figures isn't known, since our tests against measurement counted no such run."}, "notes": ["The response has local fields but no excitons, and keeps r²SCAN's own gap, which is about 0.3 eV on its k-mesh, though a mesh can miss the band edges.", "A direction in square brackets is a lattice vector's."], "caution": "Some of these results are doubtful; see the notes after them.", "values": {"powder_d_pm_per_V": null, "largest_d_with_pump_and_harmonic_polarised_alike_pm_per_V": null}, "structure": {"cell": {"a": 5.085, "c": 10.043}, "sites": [["Si", "8d", 0.188, 0.25, 0.125], ["B", "4a", 0, 0, 0], ["As", "4b", 0, 0, 0.5]], "relaxed_in": "r²SCAN", "starting_structure": "a calculated one from the Alexandria database"}, "ground_state": {"method": "r²SCAN", "program": "dft", "energy_above_hull_meV_per_atom": 20, "magnetic_order": "none"}, "notes_on_the_results": {"notes": ["This run failed a check, so its figures are only in these notes, as calculated, and aren't given as values. In r²SCAN the gap is only 0.27 eV, under our limit of 0.3 eV, below which a response of third order may be far off. In r²SCAN the least direct gap is only 0.27 eV, under our limit of 0.7 eV, below which a response of third order depends strongly on the gap, and may not be converged.", "d = χ⁽²⁾/2 in pm/V, with x, y and z along a, b and c: d₁₄ = −43.7, and symmetry gives the rest.", "Kurtz and Perry's root mean square over orientations, as for a powder, is 36.9 pm/V. With the pump and its harmonic polarised alike, d reaches 50.5 pm/V, along [221].", "The electrons' refractive index at low frequency is 3.366 for light polarised across c and 3.231 along it. Miller's ratio, the powder's d over the cube of the mean susceptibility of 10.0, is 0.037 pm/V. The run bounds its own numerical error at 0.14 pm/V in an entry of d.", "The remaining notes are on the crystal's structure and ground state.", "In r²SCAN, a gap as narrow as this crystal's is often half the real one, or less."]}, "run_times": {"this_property": ["r²SCAN DFPT Raman tensors and χ⁽²⁾ with their ground state (8 atoms, 5×5×5 k-mesh, 9×9×9 k-mesh for the density and further k-points of its own for the field's response): 3.3 min on 16 vCPUs (AMD EPYC)."]}}